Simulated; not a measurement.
{"formula": "Zn4BeS5", "space_group": "I-4m2", "property": "point defect", "of": {"defect": "Al on Zn's site", "site": ["Zn", "4e", 0, 0, 0.1981]}, "method": {"name": "r²SCAN supercell at one k-point, searched from several starting structures in PBEsol, corrected for its size, and set against HSE06's band edges", "program": "VASP 6.6.1, with our DFT code for the band edges and the permittivity, and pydefect 0.10.1 for the correction", "known_error": "Twenty donors' levels were 0.15 eV from measured ones on average, but the seven deeper than 0.1 eV were 0.4 off and the worst 1.4; formation energies were 0.5 eV off for Schottky and Frenkel pairs, nearly all in halides, and a like calculation of neutral oxygen vacancies was 0.8 eV off."}, "notes": ["The remaining notes are on the crystal's structure and ground state.", "The gap in r²SCAN is typically 20 to 30% too narrow, by our tests."], "caution": "Some of these results are doubtful; see the notes after them.", "structure": {"cell": {"a": 3.726, "c": 26.625}, "sites": [["Zn", "4e", 0, 0, 0.1981], ["Zn", "4e", 0, 0, 0.4057], ["Be", "2a", 0, 0, 0], ["S", "2c", 0, 0.5, 0.25], ["S", "4f", 0, 0.5, 0.042], ["S", "4f", 0, 0.5, 0.6462]], "relaxed_in": "r²SCAN", "starting_structure": "a calculated one, made by putting other elements into a structure from the Materials Project or the Crystallography Open Database and relaxing it with the learned potential PET-OMat"}, "values": {"host_band_gap_eV": 3.75, "stable_charges": [1, -1], "further_charges_may_be_stable": true, "transition_levels": [{"charges": "+1/-1", "above_valence_band_eV": 3.61, "below_conduction_band_eV": 0.14}], "formation_energy_with_fermi_level_at_valence_band_top_eV": {"+1": -2.0, "-1": 5.23}, "formation_energy_with_fermi_level_in_mid_gap_eV": -0.12, "growth_for_these_energies": {"favours_the_defect": "most", "chemical_potentials_from_elements_at_0_K_eV": {"Al": -0.28, "Zn": 0.0}, "in_equilibrium_with": ["the phases into which the crystal would decompose, in its place", "elemental Zn", "solid ZnS from the Materials Project", "solid ZnAl₂S₄ from the Materials Project"]}}, "ground_state": {"method": "r²SCAN", "program": "our DFT code", "energy_above_hull_meV_per_atom": 22, "magnetic_order": "none"}, "notes_on_the_results": {"notes": ["Charges from +1 to −1 were calculated, in a supercell of 90 atoms whose images lie 11.2 Å apart. There, at one mean-value k-point, away from Γ, VASP relaxed ten defect structures with PBEsol, and then, with r²SCAN, the best at each charge that the defect held. A relaxation stops, often at its first step in the second functional, once it is predicted to gain under 4 meV more in the first or 8 meV in the second, and that gain is counted. One that runs out of steps may have up to 50 meV left. The size correction (after Kumagai and Oba) uses a static permittivity of 8.2 to 8.5 by axis. Of two sites it is on the one that is lowest at a charge of +1, by 0.03 eV in PBEsol. Its other charges were started only there, and on another site its levels may differ.", "Aligned by the mean electrostatic potential, HSE06's valence-band top lies 0.47 eV below r²SCAN's, and its conduction-band bottom 0.18 eV above r²SCAN's, whose gap is 3.11 eV with the supercell's settings. Unless it is said below, a deep level stays put while those edges move, so its depth changes by that edge's shift.", "The level (+1/−1) takes more than one electron at once, but there the charge 0 lies 0.09 eV higher by a hydrogen-like estimate, so near that a negative U isn't shown.", "At a charge of +1, it has 4 S at 2.26 Å, where Zn had 4 S at 2.32 Å. At a charge of −1, it has 4 S at 2.33 to 2.55 Å and 1 Zn at 2.40 Å, where Zn had 4 S at 2.32 Å, and lies 0.5 Å off the site, and one Zn atom has moved 1.2 Å towards the defect's site.", "These energies put the crystal 22 meV per atom above its competing phases of other formulas, which is within the functional's error, so it is taken as level with them, which narrows the chemical potentials' range or fixes them.", "With the Fermi level less than 2.00 eV above the valence-band top its energy is below zero, so it would form until it had pushed the Fermi level back.", "Only the nearest neighbours are listed, so longer bonds may be left out. HSE06 often makes so wide a gap too narrow, by a few tenths of an eV or, in the widest, by over 2 eV, so levels may lie further from one edge or both than is given, and one just inside the true gap may be missed. The edges' error also passes into the formation energies of charged states, and of those with a shallow or localised carrier."]}, "run_times": {"this_property": ["Our DFT code, r²SCAN single point (10 atoms, 49 k-points): 4 s on 4 vCPUs (Intel Xeon 6975P-C).", "Our DFT code, HSE06 single point with band energies (10 atoms, 25 k-points, bands at 3 k-points): 27 s on 16 vCPUs (AMD EPYC).", "Our DFT code, r²SCAN single point with band energies (10 atoms, 144 k-points, bands at 4 k-points): 11 s on 4 vCPUs (AMD EPYC).", "Our DFT code, r²SCAN DFPT Γ-point phonons, permittivity and Born charges with their ground state (10 atoms, 49 k-points, further k-points of its own for the field's response): 24 s on 16 vCPUs (AMD EPYC).", "pydefect, finite-size charge corrections, 12 runs: 2 to 5 s each on 4 vCPUs (AMD EPYC), summing to 37 s.", "Its runs, timed or not, include those on the perfect crystal, and any on an element, but not those behind its hull of competing phases."]}}